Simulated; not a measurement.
{"formula": "Sr2Pt4SbAs3", "space_group": "P-4m2", "property": "orbital make-up of the electronic states", "method": {"name": "r²SCAN, with Löwdin's projections of the states", "program": "our DFT code", "known_error": "In our tests on 61 crystals, our DFT code and VASP agreed within 0.05 eV on a centre and 1 point on a share nine times in ten, but another choice of orbitals often changes a share by 10 to 60% of itself, and typically moves a centre by 0.1 eV, or by 0.3 for an early metal's d and 0.7 for a metal's p."}, "notes": ["Our DFT code projects the states on free atoms' orbitals, made orthogonal by Löwdin's method, and our own script averages over energy, so counts and shares are approximate.", "A shell's centre is the mean energy of the middle 80% of its filled states, over all its element's atoms, and its marks are the means around their 10% and 90% points. Its count includes its share of the bonds, so a formally empty shell has one too.", "Energies are from the Fermi level, and states are counted down to −12 eV, or −17 for Sb 5s, Sb 5p, As 4s and As 4p. A shell may have gaps between its marks, so its centre is a mean and needn't be a level. Weight in a distant band can pull a mark far out, and the centre too.", "Densities of states are of both spins, and are converged to about 5%, except beside narrow peaks and in dips. Those at the Fermi level are averaged over about 0.1 eV, so beside a steep edge they take in its tail.", "The rest of the states lies in shells that aren't named, such as most elements' outer s, or in no orbital, as between the atoms. Most metals' empty p shells aren't projected on, so their neighbours' counts and shares take in part of that weight.", "The empty d shell of Sr is projected on for the shares, and not for the counts.", "The d shell of Sr is wide enough to take in part of the neighbours' states, so its weight at the Fermi level can be too high.", "These states are calculated without spin–orbit coupling, which would split Pt 5d and Sb 5p."], "structure": {"cell": {"a": 4.539, "c": 10.139}, "sites": [["Sr", "2g", 0, 0.5, 0.2408], ["Pt", "1a", 0, 0, 0], ["Pt", "1b", 0.5, 0.5, 0], ["Pt", "2g", 0, 0.5, 0.6323], ["Sb", "1c", 0.5, 0.5, 0.5], ["As", "1d", 0, 0, 0.5], ["As", "2g", 0, 0.5, 0.8769]], "relaxed_in": "r²SCAN", "starting_structure": "a calculated one from the Alexandria database"}, "values": {"filled_shells": {"Pt 5d": {"electrons_per_atom": 9.0, "centre_eV": -3.54, "lower_mark_eV": -5.5, "upper_mark_eV": -1.4}, "Sb 5s": {"electrons_per_atom": 1.7, "centre_eV": -9.9, "lower_mark_eV": -12.1, "upper_mark_eV": -2.6}, "Sb 5p": {"electrons_per_atom": 3.5, "centre_eV": -4.06, "lower_mark_eV": -7.2, "upper_mark_eV": -0.8}, "As 4s": {"electrons_per_atom": 1.7, "centre_eV": -11.61, "lower_mark_eV": -12.7, "upper_mark_eV": -4.2}, "As 4p": {"electrons_per_atom": 3.7, "centre_eV": -4.23, "lower_mark_eV": -6.5, "upper_mark_eV": -0.7}}, "states_at_the_fermi_level_per_eV_per_atom": 0.52, "mean_states_per_eV_per_atom_in_ranges_from_the_fermi_level": {"−1.5 to 0 eV": 0.54, "−0.3 to 0 eV": 0.55, "0 to 0.3 eV": 0.44, "0 to 1.5 eV": 0.34}, "shares_at_the_fermi_level_percent": {"Pt 5d": 34, "As 4p": 31, "Sr 4d": 14, "Sb 5p": 7, "As 4s": 4, "Sb 5s": 2, "the rest": 9}, "states_at_the_fermi_level_per_eV_per_atom_of_its_element": {"Sr 4d": 0.37, "Pt 5d": 0.45, "Sb 5s": 0.088, "Sb 5p": 0.35, "As 4s": 0.065, "As 4p": 0.53}}, "ground_state": {"method": "r²SCAN", "program": "our DFT code", "energy_above_hull_meV_per_atom": 103, "magnetic_order": "none"}, "notes_on_the_results": {"notes": ["Within 1.5 eV of the Fermi level the density of states, per eV and atom and averaged over about 0.1 eV, is highest (0.74) at −0.90 eV. It stays above half of that from −1.38 to +0.33 eV. Within 1.5 eV of the Fermi level it is lowest (0.25) at +0.65 eV."]}, "run_times": {"this_property": ["Our DFT code, r²SCAN single point with density of states, 2 runs (10 atoms, 256 k-points, 1,575-point k-mesh for the density of states): 51 to 69 s each on 16 vCPUs (Intel Xeon).", "Of these, the runs added for the analysis of the shells (methods run: r²SCAN) used 18 vCPU-minutes.", "Of these, the runs added for the analysis of the Fermi level (methods run: r²SCAN) used 14 vCPU-minutes.", "A calculation may also rest on runs that weren't added for it."]}}